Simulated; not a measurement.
{"formula": "AuGa2", "space_group": "Fm-3m", "property": "relaxed structure and ground state", "method": {"name": "vdW-DF3-opt2", "program": "VASP 6.6.1", "in_general": "The crystal is relaxed with density functional theory in VASP, a plane-wave PAW code, using vdW-DF3-opt2, a nonlocal van der Waals functional, with spin. DFT starts from a learned potential's guess (PET-MAD or PET-OMat) where that lies near the starting structure, and from the starting structure too where the guess goes far. A few collinear magnetic orders are tried wherever a moment survives, and the relaxation keeps the starting symmetry unless such an order lowers it. All this is at 0 K, for perfectly ordered crystals, without zero-point energy, spin–orbit coupling or a Hubbard U. VASP gives the energies, forces and stresses, and our own optimiser moves the atoms and the cell, with the stress corrected for the finite cutoff."}, "values": {"volume_Å3_per_atom": 19.61, "density_g_per_cm3": 9.5, "formation_energy_eV_per_atom": -0.218, "band_gap_eV": 0.0, "magnetic_order": "none"}, "structure": {"cell": {"a": 6.174}, "sites": [["Au", "4a", 0, 0, 0], ["Ga", "8c", 0.25, 0.25, 0.25]], "relaxed_in": "vdW-DF3-opt2", "starting_structure": "a measured one from the Crystallography Open Database", "before_relaxation": {"space_group": "Fm-3m", "cell": {"a": 6.063}, "sites": [["Au", "4a", 0, 0, 0], ["Ga", "8c", 0.25, 0.25, 0.25]]}}, "measured": ["Measured at an unlisted temperature: a = 6.063 Å (Wyckoff, Crystal Structures, volume 1, 1963; COD 9009000). The relaxed volume is 5.6% larger."], "notes_on_the_results": {"notes": ["Relaxed AuGa₂: space group Fm-3m, 3 atoms in the primitive cell, 19.61 Å³ per atom, 9.50 g/cm³", "Neighbours: Au has 8 Ga at 2.67 Å [cube]. Ga has 4 Au at 2.67 Å and 6 Ga at 3.09 Å.", "Formation energy: −0.218 eV per atom, from fcc Au (space group Fm-3m) and α-Ga (space group Cmce).", "Magnetism: no moments. No lower state came from starting with parallel spins.", "Band gap (vdW-DF3-opt2): none, so it is a metal. The density of states at the Fermi level, averaged over about 0.1 eV, is 0.32 per eV per atom."]}, "run_times": {"this_calculation": ["VASP, vdW-DF3-opt2 single point, 3 runs (3 atoms, light settings): from 16 s (7×7×7 k-mesh) to 32 s (7×7×7 k-mesh, spin-polarised) on 16 vCPUs (AMD EPYC), summing to 68 s.", "The learned potential PET-OMat, finite-difference Hessian to precondition DFT's relaxation, 2 runs (3 atoms): 11 to 12 s each on 4 vCPUs (AMD EPYC).", "VASP, vdW-DF3-opt2 relaxation, 2 runs (3 atoms, 3 steps): 41 s (7×7×7 k-mesh) and 69 s (12×12×12 k-mesh) on 16 vCPUs (AMD EPYC).", "VASP, vdW-DF3-opt2 single point with band energies (3 atoms, 9×9×9 k-mesh, bands at 72 k-points): 38 s on 16 vCPUs (AMD EPYC).", "Together these used 59 vCPU-minutes."]}}